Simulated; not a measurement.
{"formula": "CaFe6Ge6", "space_group": "P6/mmm", "property": "magnetic moments under pressure", "method": {"name": "r²SCAN, from cells of slightly less and more volume with the shape and atoms relaxed, at 0 K", "program": "dft", "known_error": "In our tests of r²SCAN on three strongly magnetic metals, the net moment's fall with pressure was within 12% of the measured one in two of them, but three times too small in YFe₂, and in 29 crystals whose d ln m/d ln V was 1 or more, another meta-GGA found no magnetic order in half, and typically differed by a factor of two in the rest."}, "notes": ["The remaining notes are on the crystal's structure and ground state.", "r²SCAN puts the magnetic metals Cr, Fe and Co too low in energy beside many of their compounds, so one that has been made can seem unstable, most of all where that element is among its competing phases.", "r²SCAN can give a metal moments that are too large, or that the real one lacks, and can choose the wrong order."], "values": {"log_moment_slope_with_log_volume": 0.86, "hydrostatic_bulk_modulus_GPa": 120}, "structure": {"cell": {"a": 5.12, "c": 8.164}, "sites": [["Ca", "1a", 0, 0, 0], ["Fe", "6i", 0.5, 0, 0.2507], ["Ge", "2c", "1/3", "2/3", 0], ["Ge", "2d", "1/3", "2/3", 0.5], ["Ge", "2e", 0, 0, 0.3466]], "relaxed_in": "r²SCAN", "starting_structure": "a guess, made by putting other elements into another crystal's structure, and relaxing or resizing it with learned potentials"}, "ground_state": {"method": "r²SCAN", "program": "dft", "energy_above_hull_meV_per_atom": 26, "magnetic_order": "antiferromagnetic"}, "notes_on_the_results": {"notes": ["With 2% less and more volume (steps of 0.02 in ln V), and the shape and atoms relaxed, in the same magnetic order, the pressure changes by +2.52 and −2.28 GPa, which is a bulk modulus of 120 GPa. Each 1% of volume changes a by 0.37% and c by 0.27%.", "The integral of the spin density's size, which is 1.30 μB per atom, changes by −1.75% when squeezed and by +1.68% when stretched, so d ln m/d ln V is 0.86."]}, "run_times": {"this_property": ["r²SCAN relaxation in a fixed cell, 5 runs (13 atoms, 600 k-points, spin-polarised): from 30 s (2 steps) to 80 s (4 steps) on 16 vCPUs (Intel Xeon), summing to 4.1 min."]}}